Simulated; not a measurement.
{"formula": "NaIn2CrCl6", "space_group": "P2_1/c", "property": "relaxed structure and formation energy", "method": {"name": "r²SCAN+U+rVV10 (U = 1 eV on Cr)", "program": "dft", "known_error": "On oxides and halides with a U in our tests, it missed measured formation enthalpies by 0.03 eV per atom and volumes by 2% on average. Its competing phases and elements may have used any of our builds. Put on one zero, their energies agreed within 0.13 meV per atom in nine of ten, but about one magnetic run in fifty ended in another state."}, "notes": ["A learned potential took the relaxation's first steps, and DFT finished it. No distortion of lower symmetry was looked for, except any that an order of spins or orbitals brings, so the crystal may be unstable against one.", "The hull is built from a list of measured and predicted phases of these elements, in the same method. Most of those were relaxed by a learned potential and then loosely by DFT, which in a few left the potential's cell as it was.", "The energies of the metals with a U, and of O₂, F₂ and Cl₂, each have a shift that is fitted to measured formation enthalpies.", "A label such as Cl1 counts that element's sites, in the structure's order.", "The formation energy is relative to bcc Na, fcc In, Cr's fitted energy and Cl₂'s fitted energy.", "Our list of phases has no other structure of this formula, so none was compared.", "In our tests on five chlorides and bromides, the gap in r²SCAN with a U was up to 1.5 eV too narrow.", "r²SCAN+U+rVV10 can choose the wrong magnetic order, or give one to a crystal that really has none."], "structure": {"cell": {"a": 7.025, "b": 7.006, "c": 12.184, "beta": 124.39}, "sites": [["Na", "2a", 0, 0, 0], ["In", "4e", 0.2498, 0.0398, 0.7517], ["Cr", "2d", 0.5, 0, 0.5], ["Cl", "4e", 0.2031, 0.1923, 0.4746], ["Cl", "4e", 0.2926, 0.7244, 0.4818], ["Cl", "4e", 0.3173, -0.0016, 0.2676]], "relaxed_in": "r²SCAN+U+rVV10 (U = 1 eV on Cr)", "before_relaxation": {"source": "a calculated one from the Alexandria database", "space_group": "P2_1/c", "cell": {"a": 7.084, "b": 7.311, "c": 12.374, "beta": 124.61}, "sites": [["Na", "2a", 0, 0, 0], ["In", "4e", 0.2368, 0.06, 0.7498], ["Cr", "2d", 0.5, 0, 0.5], ["Cl", "4e", 0.1984, 0.1855, 0.4688], ["Cl", "4e", 0.2827, 0.7335, 0.4677], ["Cl", "4e", 0.3369, 0.0109, 0.2716]]}}, "values": {"formation_energy_eV_per_atom": -1.362, "energy_above_hull_meV_per_atom": 28, "band_gap_eV": 1.71, "gap_is_direct": false, "least_direct_gap_eV": 1.76, "density_g_per_cm3": 3.47, "volume_Å3_per_atom": 24.74, "magnetic_order": "antiferromagnetic", "kind_of_order_is_decided_in_this_method": true, "net_moment_μB_per_formula_unit": 0.0, "dimensions_of_bonding": 3, "is_polar": false, "nearest_neighbours_Å": {"Cr–Cl": 2.35, "Na–Cl": 2.69, "In–Cl": 3.19}, "neighbours": {"Na": "6 Cl (2 at 2.69, 2 at 2.70 and 2 at 2.72 Å) [NaCl₆ octahedron]", "In": "10 Cl at 3.19 to 3.87 Å [2 more Cl at 4.11 to 4.16 Å]", "Cr": "6 Cl (4 at 2.35 and 2 at 2.36 Å) [CrCl₆ octahedron]", "Cl1": "1 Cr at 2.35 Å, 1 Na at 2.70 Å and 3 In (1 at 3.23, 1 at 3.38 and 1 at 3.47 Å)", "Cl2": "1 Cr at 2.35 Å, 1 Na at 2.69 Å and 3 In (1 at 3.23, 1 at 3.28 and 1 at 3.62 Å)", "Cl3": "1 Cr at 2.36 Å, 1 Na at 2.72 Å and 4 In (2 at 3.19 to 3.26 and 2 at 3.79 to 3.87 Å)"}, "lowest_mixture_of_other_formulas": [{"formula": "In7Cl9", "space_group": "Pa-3", "share_of_atoms": 0.4, "formation_energy_eV_per_atom": -1.074, "structure_is_from": "the Materials Project"}, {"formula": "CrCl2", "space_group": "Pnnm", "share_of_atoms": 0.3, "formation_energy_eV_per_atom": -1.346, "structure_is_from": "the Materials Project"}, {"formula": "Na3InCl6", "space_group": "P-31c", "share_of_atoms": 0.25, "formation_energy_eV_per_atom": -1.81, "structure_is_from": "the Materials Project"}, {"formula": "NaCl", "space_group": "Fm-3m", "share_of_atoms": 0.05, "formation_energy_eV_per_atom": -2.091, "structure_is_from": "the Materials Project"}], "energy_above_that_mixture_meV_per_atom": 28}, "notes_on_the_results": {"notes": ["Through its 6 Cl, Na shares faces with 4 In, edges with 4 In, and corners with 6 Cr. Through its 10 Cl, In shares faces with 2 Na, 2 In and 2 Cr, edges with 2 Na, 4 In and 2 Cr, and corners with 8 In. Through its 6 Cl, Cr shares faces with 4 In, edges with 4 In, and corners with 6 Na.", "The spins lie 7.0 Å or more apart and hardly couple, so they would be paramagnetic at all but the lowest temperatures.", "Occupations of the d shells' natural orbitals, out of 1 for each spin, with U = 1 eV on Cr: Cr, majority 0.99 × 3, 0.36 × 2 and minority 0.25 × 2, 0.09, 0.08 × 2.", "The band gap is indirect, from the zone-boundary point k = (0, 0.5, 0) to the zone-boundary point k = (0.5, 0.5, −0.5). The least direct gap lies at a point near k = (0.42, 0.5, −0.23). Here k is in the reciprocal axes of the conventional cell."]}, "run_times": {"relaxation_and_ground_state": ["The learned potential PET-OMat, first guess at the structure, which DFT may not use (20 atoms): 11 s on 4 vCPUs (AMD EPYC).", "r²SCAN+U+rVV10 single point, 10 runs (spin-polarised): from 7 s (40 atoms, 8 k-points, light settings) to 17 s (40 atoms, 9 k-points, light settings) on 16 vCPUs, summing to 2.1 min.", "r²SCAN+U+rVV10 single point, 2 runs (20 atoms, light settings): 27 s (18 k-points) and 34 s (16 k-points, spin-polarised) on 4 vCPUs (Intel Xeon).", "r²SCAN+U+rVV10 relaxation, 3 runs (20 atoms, spin-polarised): from 32 s (24 k-points, 8 steps) to 57 s (90 k-points, 2 steps) on 16 vCPUs (Intel Xeon), summing to 2.1 min.", "r²SCAN+U+rVV10 single point with band energies, 3 runs (20 atoms, 90 k-points, spin-polarised): from 43 s (bands at 34 k-points) to 81 s (bands at 70 k-points) on 16 vCPUs (Intel Xeon), summing to 3.2 min.", "Together these used 2.1 vCPU-hours."]}}